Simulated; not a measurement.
{"formula": "SnSe2", "space_group": "P-3m1", "property": "relaxed structure and ground state", "method": {"name": "r²SCAN", "program": "VASP 6.6.1", "in_general": "The crystal is relaxed with density functional theory in VASP, a plane-wave PAW code, using r²SCAN, a meta-GGA functional, with spin. DFT starts from a learned potential's guess (PET-MAD or PET-OMat) where that lies near the starting structure, and from the starting structure too where the guess goes far. A few collinear magnetic orders are tried wherever a moment survives, and the relaxation keeps the starting symmetry unless such an order lowers it. All this is at 0 K, for perfectly ordered crystals, without zero-point energy, spin–orbit coupling, a Hubbard U or long-range dispersion forces. VASP gives the energies, forces and stresses, and our own optimiser moves the atoms and the cell, with the stress corrected for the finite cutoff."}, "values": {"volume_Å3_per_atom": 27.8, "density_g_per_cm3": 5.51, "formation_energy_eV_per_atom": -0.425, "cohesive_energy_eV_per_atom": 3.19, "band_gap_eV": 0.99, "least_direct_gap_eV": 1.43, "magnetic_order": "none"}, "structure": {"cell": {"a": 3.841, "c": 6.527}, "sites": [["Sn", "1a", 0, 0, 0], ["Se", "2d", "1/3", "2/3", 0.2412]], "relaxed_in": "r²SCAN", "starting_structure": "a measured one from the Crystallography Open Database", "before_relaxation": {"space_group": "P-3m1", "cell": {"a": 3.811, "c": 6.136}, "sites": [["Sn", "1a", 0, 0, 0], ["Se", "2d", "1/3", "2/3", 0.249]]}}, "measured": ["Measured at an unlisted temperature: a = 3.811 Å and c = 6.136 Å (Liu and Chang, Journal of Alloys and Compounds, 1992; COD 1548807). The relaxed volume is 8.1% larger. In the measured cell, the relaxed fractional coordinates put every atom within 0.05 Å of its measured place."], "notes_on_the_results": {"notes": ["Relaxed SnSe₂: space group P-3m1, 3 atoms in the primitive cell, 27.80 Å³ per atom, 5.51 g/cm³", "Neighbours: Sn has 6 Se at 2.72 Å [SnSe₆ octahedron]. Se has 3 Sn at 2.72 Å. The shortest Sn–Sn distance is 3.84 Å.", "The strongest bonds, judged by their lengths, form layers, and the shortest contact between those is Se–Se at 4.04 Å.", "Formation energy: −0.425 eV per atom, from grey Sn (space group Fd-3m) and trigonal Se (space group P3_121).", "Cohesive energy: 3.19 eV per atom, from free atoms. The elements' own are Sn 3.22, Se 2.53. These all leave out spin–orbit coupling, which usually lowers a free atom's energy more than a bound one's, and so would probably lower the crystal's cohesive energy by up to about 0.18 eV per atom.", "Magnetism: no moments survive from a start with parallel spins.", "Band gap (r²SCAN): 0.99 eV, indirect, from a point near k = (0.15, 0, 0.14) to a point near k = (0, 0.47, 0.36). The least direct gap is 1.43 eV, at a point near k = (0, 0.47, 0.31). Here k is in the reciprocal axes of the conventional cell."]}, "run_times": {"this_calculation": ["VASP, r²SCAN single point (3 atoms, 75 k-points, spin-polarised, light settings): 28 s on 4 vCPUs (Intel Xeon).", "The learned potential PET-OMat, finite-difference Hessian to precondition DFT's relaxation, 2 runs (3 atoms): 10 s each on 4 vCPUs.", "VASP, r²SCAN relaxation, 2 runs (3 atoms, 4 steps): 67 s (75 k-points) and 99 s (288 k-points) on 4 vCPUs (Intel Xeon).", "VASP, r²SCAN single point with band energies (3 atoms, 144 k-points, bands at 200 k-points): 94 s on 4 vCPUs (Intel Xeon).", "Together these used 21 vCPU-minutes."]}}